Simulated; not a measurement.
{"formula": "VNiRh2", "space_group": "P4/mmm", "property": "magnetocrystalline anisotropy and orbital moments", "method": {"name": "r²SCAN with spin–orbit coupling, in the projected form, by second variation, summed by tetrahedra, without the spins' canting", "program": "dft", "known_error": "On 20 ferromagnetic metals in our tests, given their measured structures and orders, it had the measured easy direction for 16 and the anisotropy constant within a factor of two for 10, but another order can reverse its sign. r²SCAN has no unique form for spins that can tilt. On 60 random magnets with small cells, in the DFT code but with smearing, older PAW data and coarser k-meshes, the spin–orbit part in its multicollinear form, which we trust less, differed from the projected form's by a median of 21%, and had the other sign for 6."}, "notes": ["In the calculated order, spins are opposed in all of the Rh–V pairs at 2.59 Å and in all of the Ni–V pairs at 2.68 Å. The real crystal's pattern can be another.", "The anisotropy is for 0 K, and includes the dipolar energy. We haven't tested the orbital moments against measurements.", "The remaining notes are on the crystal's structure and ground state.", "r²SCAN can give a metal moments that are too large, or that the real one lacks, and can choose the wrong order."], "caution": "Some of these results are doubtful; see the notes after them.", "values": {"anisotropy_constant_MJ_per_m3": 0.033, "anisotropy_energy_meV_per_magnetic_atom": 0.0026, "easy_axis": "c", "direction_is_clear_of_the_k_point_error": false, "spin_magnetisation_T": 0.16, "orbital_moments_μB": {"spins along c": {"V": -0.006, "Ni": 0.035, "Rh": 0.021}, "spins along a": {"V": -0.012, "Ni": 0.033, "Rh": 0.023}}}, "structure": {"cell": {"a": 3.783, "c": 3.55}, "sites": [["V", "1a", 0, 0, 0], ["Ni", "1c", 0.5, 0.5, 0], ["Rh", "2e", 0, 0.5, 0.5]], "relaxed_in": "r²SCAN", "starting_structure": "a calculated one from the Alexandria database"}, "ground_state": {"method": "r²SCAN", "program": "dft", "energy_above_hull_meV_per_atom": 6, "magnetic_order": "ferrimagnetic"}, "notes_on_the_results": {"notes": ["Spin–orbit coupling is added to the collinear state by second variation. In r²SCAN the spin moments within atomic spheres are V −0.49, Ni 0.65, Rh 0.34 μB. The magnetic atoms are taken to be those of V, Ni and Rh.", "The easy axis comes out as c. Spins at right angles to it, along a, cost 0.0026 meV per magnetic atom more, so K = 0.033 MJ/m³, to within about 0.063 from the k-points and how they are summed. K is too near its error, so which direction is easier isn't settled.", "In meV per magnetic atom, the energy along a less that along c is made of +0.0069 from spin–orbit coupling in second variation with smearing, −0.0052 from removing the smearing and +0.0009 from the dipolar fields between the atoms (without a sample's shape). Half the change in each element's spin–orbit energy is V −0.0037, Ni +0.0090, Rh +0.0003. That splits what two elements cause together equally between them, and would add up to the first part if second order were exact. The shares leave out what removing the smearing adds, so they are at best a rough guide to which element causes the anisotropy.", "Orbital moments are means over a site's atoms, projected on orthogonalised (Löwdin) atomic orbitals, in second variation, and positive where parallel to the atom's spin.", "The anisotropy field 2|K|/M would be 0.52 T and the hardness 1.28, but no field, magnetic hardness or energy product is given as a value, since K's sign isn't settled.", "The dipolar part is summed over the spin density of the run without spin–orbit coupling. It leaves out each atom's field on itself, taking an atom to be all the points that lie nearest to it.", "In its projected form, r²SCAN sees the spin density only along the direction that is being tested, so a tilt of the spins away from that direction has no exchange field. Symmetry lets the spins cant when they lie along some of these directions. The projected form leaves out the energy of that canting, which can exceed the whole anisotropy, and reverse its sign.", "The finest k-mesh has 5,488 points. The directions' energies are summed on it by tetrahedra, which have no smearing but converge more slowly with the k-mesh. The density, the spin and orbital moments and the elements' shares have a Gaussian smearing of 0.1 eV. The PAW data and the cutoff, of 528 eV, are the defaults of the DFT code."]}, "run_times": {"this_property": ["r²SCAN single point (4 atoms, 686 k-points, spin-polarised): 11 s on 4 vCPUs (Intel Xeon).", "NumPy and SciPy, dipolar sum over the spin density: 2 s on 4 vCPUs (Intel Xeon).", "r²SCAN single point with force-theorem magnetic anisotropy, continued from the converged state (4 atoms, 686 k-points, 5,488-point k-mesh for the non-self-consistent bands, spin-polarised): 77 s on 4 vCPUs (Intel Xeon).", "Together these used 6.0 vCPU-minutes."]}}